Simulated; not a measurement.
{"formula": "TiSnO4", "space_group": "Cm", "property": "point defect", "of": {"defect": "Al on Ti's site", "site": ["Ti", "2a", 0, 0, 0]}, "method": {"name": "DD-RSH-CAM supercell at one k-point, with the atoms held where r²SCAN left them after a search in PBEsol, and corrected for its size", "program": "VASP 6.6.1, with our DFT code for the band gap and the permittivities, and pydefect 0.10.1 for the correction", "known_error": "Four deep acceptors' levels were 0.4 to 1.2 eV deeper than measured."}, "notes": ["Charges from +1 to −1 were calculated, in a supercell of 90 atoms whose images lie 9.9 Å apart. There, at one mean-value k-point, away from Γ, VASP relaxed twelve defect structures with PBEsol, and then, with r²SCAN, the best at each charge that the defect held. A relaxation stops, often at its first step in the second functional, once it is predicted to gain under 4 meV more in the first or 8 meV in the second, and that gain is counted. One that runs out of steps may have up to 50 meV left. The size correction (after Kumagai and Oba) uses a static permittivity of 19 to 59 by axis. Of three sites it is on the one that is lowest at a charge of −1, by 0.16 and 0.17 eV in PBEsol. Its other charges were started only there, and on another site its levels may differ.", "VASP then ran DD-RSH-CAM on three of the defect's structures and on the perfect cell, with the atoms held. Those are the states that were stable in r²SCAN or might become so, and the hybrid hasn't tested any other charge. The valence-band top is the perfect cell's highest level, moved by r²SCAN's step from its k-point to the true top, and the gap of 4.8 eV is DD-RSH-CAM's by our DFT code. These values leave out spin–orbit coupling, which hardly changes the ground state's gap. DD-RSH-CAM's share of exact exchange falls from 100% at short range to 20% at long range, which is the inverse of the crystal's electronic permittivity, and is half way between at 0.3 Å. Where a band edge is made of d levels whose shell isn't full, DD-RSH-CAM's gap can be far too wide: by 1 to 3 eV in the monoxides from MnO to NiO (Liu et al., 2020, J. Phys.: Condens. Matter 32, 015502). In our tests it is 0.7 eV too wide in TiO₂, whose shell is empty, and in LiCoO₂, whose cobalt has no moment, it is 6.5 eV where HSE06 gives 4.2.", "This Al has no valence electron left to give once the defect's charge is −1, so at +1 the further holes are on the host's atoms. Only the nearest neighbours are listed, so longer bonds may be left out.", "The remaining notes are on the crystal's structure and ground state.", "The gap in r²SCAN is typically 20 to 30% too narrow, by our tests."], "caution": "Some of these results are doubtful; see the notes after them.", "structure": {"cell": {"a": 9.078, "b": 6.603, "c": 7.346, "beta": 112.33}, "sites": [["Ti", "2a", 0, 0, 0], ["Ti", "2a", 0.02, 0, 0.5073], ["Ti", "2a", 0.3414, 0, 0.8175], ["Sn", "2a", 0.343, 0, 0.317], ["Sn", "2a", 0.6761, 0, 0.1499], ["Sn", "2a", 0.6811, 0, 0.6532], ["O", "2a", 0.1153, 0, 0.7772], ["O", "2a", 0.2446, 0, 0.5303], ["O", "2a", 0.4383, 0, 0.1052], ["O", "2a", 0.5667, 0, 0.8463], ["O", "2a", 0.7909, 0, 0.4534], ["O", "2a", 0.9136, 0, 0.1893], ["O", "4b", 0.0144, 0.297, 0.4802], ["O", "4b", 0.1692, 0.1922, 0.1442], ["O", "4b", 0.351, 0.3019, 0.829]], "relaxed_in": "r²SCAN", "starting_structure": "a calculated one from the Materials Project"}, "values": {"host_band_gap_eV": 4.85, "stable_charges": [1, 0, -1], "transition_levels": [{"charges": "+1/0", "above_valence_band_eV": 1.36, "below_conduction_band_eV": 3.49}, {"charges": "0/-1", "above_valence_band_eV": 1.63, "below_conduction_band_eV": 3.22}]}, "ground_state": {"method": "r²SCAN", "program": "our DFT code", "energy_above_hull_meV_per_atom": 34, "magnetic_order": "none"}, "notes_on_the_results": {"notes": ["As the Fermi level rises through the gap, the defect's charge goes from +1 to 0, then −1. (+1/0) lies 1.36 eV above the valence-band top and 3.49 eV below the conduction-band bottom. (0/−1) lies 1.63 eV above the valence-band top and 3.22 eV below the conduction-band bottom.", "Counting from the valence-band top, the study from r²SCAN's energies, in HSE06's gap of 3.7 eV, has (+1/0) unsettled at 0.44 eV; (0/−1) at 0.78 eV. That puts (0/−1) 2.89 eV below HSE06's conduction-band bottom. That study's energy at a charge of 0 isn't plain r²SCAN's, whose self-interaction tends to spread a carrier. The trapped hole's energy is taken from its orbital, as calculated in the same structure without that carrier.", "At a charge of −1, it has 6 O at 1.89 to 2.14 Å, where Ti had 6 O at 1.84 to 2.25 Å. At a charge of 0, with one unpaired electron and 83% of the atoms' spin on one O, it has 6 O at 1.89 to 1.98 Å, where Ti had 5 O at 1.84 to 1.96 Å. At a charge of +1, it has 6 O at 1.82 to 2.00 Å, where Ti had 5 O at 1.84 to 1.96 Å, and lies 0.4 Å off the site, and one O atom has moved 1.0 Å off its site, and two O have formed a bond of 1.52 Å.", "At a charge of 0, DD-RSH-CAM leaves a force of 1.1 eV/Å, net of any in the perfect cell, on an atom, so that state might gain up to some tenths of an eV by relaxing. With self-interaction taken out, the study in r²SCAN traps a hole 0.78 eV from the valence-band top, at a charge of 0. Methods can differ by half an eV or more on such a carrier, even on one structure.", "In the study in r²SCAN, the last hole at a charge of +1 is bound hardly more deeply, if at all, than one that traps itself in the perfect crystal, which gains 0.37 eV with its self-interaction avoided. So it may belong or pass to the host, and that charge may not be stable.", "The remaining notes are on the crystal's structure and ground state.", "Another structure of this formula, one from the Materials Project in space group Cmmm, lies 9 meV per atom below the crystal."]}, "run_times": {"this_property": ["Our DFT code, r²SCAN DFPT permittivity and Born charges with their ground state (18 atoms, 75 k-points, further k-points of its own for the field's response): 32 s on 16 vCPUs (AMD EPYC).", "Our DFT code, RPA@r²SCAN dielectric matrix at one q-point with its ground state (18 atoms, 4 k-points, 850 empty bands, 150 eV screening cutoff): 19 s on 16 vCPUs (AMD EPYC).", "Our DFT code, DD-RSH-CAM single point (18 atoms, 48 k-points): 63 s on 16 vCPUs (AMD EPYC).", "Our DFT code, r²SCAN single point (18 atoms, 48 k-points): 13 s on 4 vCPUs (AMD EPYC).", "Our DFT code, HSE06 single point (18 atoms, 48 k-points): 56 s on 16 vCPUs (AMD EPYC).", "Our DFT code, r²SCAN single point with band energies (18 atoms, 100 k-points, bands at 4 k-points): 22 s on 4 vCPUs (AMD EPYC).", "Our DFT code, r²SCAN DFPT Γ-point phonons, permittivity and Born charges with their ground state (18 atoms, 75 k-points, further k-points of its own for the field's response): 65 s on 16 vCPUs (AMD EPYC).", "pydefect, finite-size charge corrections, 21 runs: 2 to 4 s each on 4 vCPUs, summing to 48 s.", "Its runs, timed or not, include those on the perfect crystal, and the semilocal search for the defect's structures."]}}